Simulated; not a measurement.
{"material": "amorphous SiO₂/largely crystalline HfO₂ with an oxide layer of Mo, at 10.9×10¹⁴ cations/cm²", "family": "thinner and thicker dipole layers between amorphous silica and largely crystalline hafnia", "design": {"dopant": "Mo", "codopant": null, "share": 50, "cations": 12}, "added_cations_1e14_per_cm2": {"Mo": 10.88}, "method": "Learned potentials made this structure. NEP89 quenched the two films, and PET-MAD relaxed them, and then, with every mass set to 25 u, melted the middle of the stack at 5000 K, held it at 3200 K for 4.5 ps, cooled it to 1400 K in 9 ps and then to 100 K, and relaxed it. r²SCAN at 500 eV (PAW, Γ point, dipole correction) then relaxed it for up to 12 steps, towards 0.12 eV/Å. Atoms tagged 0 stayed where the potentials put them, and those tagged 2 moved as one body. The undoped stacks' and crystalline oxides' values were calculated beforehand in the DFT code, with the same PAW files. A threshold shift is the vacuum step of a blank, which is the same stack with a layer of HfO₂, less this stack's. The blank's layer has as many cations as this one. What HSE06 adds to the blank is taken from a blank with eight. No cell was tested for whether bonds still join the silica to the hafnia.", "check_against_measurements": "At this dose the method failed its check. With La, Al and Y, mean shifts from the blank were 0.37 V off, where predicting no shift gives 0.29, though the three came out in the measured order. From the stack with no layer, which wasn't the check's zero, they were 0.20 V off. The measured values were interpolated or scaled from other doses, and the other elements and quantities are unchecked at this one. No measured shift was compared for Mo.", "limits": "There is no silicon channel, gate metal or fixed charge, and the layer was put at the interface by hand. The potentials have no explicit long-range electrostatics. PET-MAD's energies favour large dipoles more than r²SCAN's do, so it probably exaggerates differences between layers. The slab's free faces can set its gap. The melt's height is fixed by an assumed volume for each oxide, which the added thickness mostly repeats.", "note": "This is one small glass. Its step scatters from glass to glass by 0.6 to 1.2 V, depending on the layer, so only the mean of many is a prediction. A state's shares are as the DFT code divides it among the atoms, and another division would give other shares.", "zero_of_the_shifts": "The blank only adds HfO₂ to HfO₂, which should shift nothing, yet its vacuum step lies 0.41 ± 0.05 V from that of the stack with no layer, for an unknown cause. So the zero of these shifts is unsure by about that much, and those from the blank were mostly more negative than the measured ones.", "threshold_shift_of_all_cells_V": {"mean": -0.455, "standard_error": 0.092, "cells": 126, "mean_from_the_stack_with_no_layer": -0.041}, "r2SCAN": {"vacuum_step_hafnia_less_silica_eV": -0.833, "slab_gap_eV": 1.356, "highest_filled_state_shares": {"O": 0.96, "Si": 0.0, "Hf": 0.04, "Mo": 0.0}, "lowest_empty_state_shares": {"O": 0.39, "Si": 0.0, "Hf": 0.01, "Mo": 0.6}, "threshold_shift_V": -0.972, "largest_force_left_eV_per_angstrom": 0.086, "dopants": {"Mo": {"effective_coordination_number": 4.03, "oxygen_bond_angstrom": 1.792, "share_of_its_oxygens_on_Si": 0.16, "share_of_its_oxygens_on_Hf": 0.3}}, "Si_O_Si_bridges": 45, "oxygens_on_one_Si": 7, "O_O_bonds": 0}, "structure_from_the_learned_potentials": {"cell_angstrom": [10.5, 10.5, 33.0], "elements": "O O Si O O O O Si O O O Si O O O Si O Si Si O O O O O O O Si O Si Si O O O Si O O Si O Si O Si O O O O Si O O Si O Si O O O O Si O O Si O O Si Si O O Si Si O Si Si O O O O Hf O O O O O O O O O Hf Hf O Hf Hf O O Hf O Hf O O O Hf O Hf Hf O O O O O O Hf Hf O O O Hf Hf O O Hf O Hf O O Hf O O O Hf O O O O Hf Hf O Hf O O O Hf O O O O Hf Hf O O Mo O O O Mo Mo Mo O O O O Mo O O O Mo O O O O O O O O O Mo O O O O O Mo O O Mo O Mo Mo O O O O O O Mo O", "tags": "100010011000011001001011001001101010111110011001111100111000010011110011221211122212221211122112112121212221221112121211222212211112221121112121111111111111111111111111111111111111111111111111", "positions_angstrom": [[6.507, 9.016, 9.947], [10.329, 9.98, 5.504], [3.38, 1.358, 6.207], [6.757, 5.049, 8.401], [0.919, 9.263, 9.837], [6.169, 8.656, 5.704], [4.841, 9.188, 7.886], [3.575, 8.215, 11.46], [5.563, 5.556, 13.445], [3.032, 5.545, 5.278], [8.821, 7.913, 5.58], [7.364, 7.682, 6.247], [7.902, 3.769, 6.432], [8.735, 7.477, 10.195], [3.085, 1.746, 10.391], [0.332, 0.782, 6.322], [10.494, 8.426, 7.612], [4.189, 2.018, 9.221], [10.331, 9.633, 8.701], [9.469, 2.91, 8.428], [9.11, 3.946, 10.89], [4.723, 3.605, 9.028], [5.668, 5.586, 10.75], [5.306, 0.838, 9.486], [10.488, 4.592, 6.724], [1.016, 7.548, 5.313], [10.19, 3.574, 9.733], [3.54, 8.05, 5.941], [9.413, 3.357, 6.867], [5.96, 6.428, 12.142], [0.944, 5.029, 16.574], [0.295, 0.471, 7.926], [0.699, 2.571, 10.425], [10.304, 8.426, 5.982], [4.902, 7.668, 12.173], [1.853, 0.997, 5.886], [1.089, 9.393, 11.446], [7.512, 6.77, 12.29], [2.89, 3.503, 13.236], [6.155, 0.12, 12.95], [1.715, 1.707, 11.278], [9.912, 2.078, 6.0], [6.963, 6.157, 5.943], [6.752, 3.201, 10.415], [0.673, 4.78, 9.191], [3.625, 4.202, 6.045], [1.872, 6.428, 7.444], [2.51, 6.973, 11.146], [7.864, 8.476, 9.268], [3.946, 9.081, 10.175], [5.982, 4.408, 9.677], [0.78, 0.439, 11.691], [3.558, 1.579, 7.814], [3.666, 2.724, 5.355], [2.148, 2.179, 12.752], [5.169, 9.72, 9.365], [2.527, 9.202, 12.212], [4.324, 0.111, 5.74], [2.386, 6.914, 5.96], [5.187, 4.408, 6.412], [7.48, 7.823, 7.846], [8.942, 7.486, 11.832], [4.714, 9.126, 6.284], [2.556, 3.998, 7.268], [0.172, 8.171, 12.014], [7.888, 3.082, 11.549], [5.823, 3.994, 13.7], [4.478, 3.303, 13.06], [6.7, 4.818, 6.789], [1.29, 4.928, 7.68], [9.922, 6.067, 12.216], [8.795, 9.805, 9.124], [6.396, 5.706, 27.657], [1.146, 8.46, 25.896], [1.166, 1.85, 23.907], [1.137, 5.733, 25.705], [3.314, 2.492, 16.993], [1.309, 0.627, 22.309], [9.802, 8.772, 21.723], [4.649, 8.462, 25.885], [4.648, 0.487, 25.7], [6.396, 0.456, 27.652], [2.477, 3.783, 14.776], [2.893, 5.708, 27.651], [9.898, 9.58, 26.194], [8.144, 1.743, 27.289], [3.218, 6.314, 16.45], [8.144, 6.992, 27.287], [1.507, 2.036, 20.825], [5.833, 3.611, 15.294], [3.256, 1.794, 23.839], [4.646, 1.745, 27.283], [4.644, 3.211, 25.894], [4.574, 0.128, 23.526], [2.421, 5.771, 21.569], [9.895, 8.145, 27.721], [1.09, 3.084, 18.958], [8.235, 5.311, 23.4], [6.393, 8.148, 27.709], [4.396, 3.341, 23.173], [4.645, 6.997, 27.278], [9.852, 5.705, 21.875], [6.393, 2.897, 27.718], [5.788, 1.862, 23.479], [1.141, 3.208, 25.894], [9.892, 5.703, 27.657], [8.151, 8.457, 25.896], [7.821, 2.194, 23.903], [9.891, 4.327, 26.187], [9.892, 2.895, 27.714], [6.665, 4.164, 24.12], [8.216, 3.43, 22.319], [8.978, 7.153, 20.939], [2.892, 4.328, 26.187], [8.324, 10.122, 18.24], [2.899, 8.147, 27.708], [8.175, 9.318, 23.02], [9.899, 0.455, 27.666], [8.337, 2.103, 20.787], [2.867, 4.419, 24.04], [2.893, 2.896, 27.714], [2.898, 9.58, 26.183], [8.151, 0.481, 25.709], [4.646, 5.732, 25.701], [5.11, 0.914, 15.533], [1.144, 1.744, 27.286], [2.9, 0.456, 27.651], [1.005, 8.009, 16.924], [6.96, 0.79, 20.002], [6.373, 9.64, 23.99], [4.875, 1.4, 20.105], [6.395, 4.328, 26.188], [8.142, 3.204, 25.894], [1.142, 6.994, 27.285], [9.924, 4.653, 24.155], [4.64, 7.59, 21.271], [8.143, 5.731, 25.705], [1.156, 5.319, 23.237], [6.235, 4.915, 18.041], [2.859, 9.58, 24.001], [1.141, 0.485, 25.705], [10.132, 1.521, 20.443], [6.402, 9.58, 26.183], [1.067, 9.071, 22.965], [3.026, 10.202, 16.865], [0.571, 10.469, 17.918], [0.768, 3.446, 15.567], [2.849, 7.404, 18.845], [10.288, 3.574, 14.219], [9.862, 9.552, 24.087], [7.843, 0.151, 12.918], [7.24, 6.204, 17.425], [2.13, 0.934, 17.513], [7.309, 8.806, 20.832], [9.831, 3.235, 16.927], [7.92, 7.218, 22.826], [1.165, 1.688, 15.997], [9.779, 9.085, 17.707], [2.068, 8.511, 21.216], [6.846, 7.913, 18.252], [2.139, 4.667, 12.336], [5.036, 2.324, 16.431], [1.141, 7.218, 23.446], [9.038, 3.779, 19.566], [6.248, 3.13, 20.263], [2.85, 1.124, 19.272], [5.348, 4.928, 22.056], [4.659, 0.152, 21.567], [8.49, 9.018, 12.369], [3.739, 2.688, 21.284], [9.102, 8.508, 16.278], [1.236, 6.289, 12.36], [8.103, 0.778, 22.411], [8.372, 1.553, 11.761], [4.329, 5.431, 19.655], [7.283, 6.003, 20.315], [5.141, 9.901, 19.029], [10.28, 4.222, 18.41], [1.133, 3.252, 22.353], [7.201, 3.56, 12.953], [3.105, 7.164, 20.693], [8.919, 5.677, 17.682], [6.821, 9.504, 19.264], [1.904, 6.604, 17.457], [1.564, 6.765, 13.919], [9.647, 7.918, 19.042], [5.742, 1.952, 17.98], [8.389, 0.501, 14.484], [0.777, 5.712, 18.916], [6.976, 6.328, 15.772], [5.827, 4.914, 20.359], [9.774, 1.993, 24.218]]}, "structure_after_r2SCAN": {"cell_angstrom": [10.5, 10.5, 33.0], "elements": "O O Si O O O O Si O O O Si O O O Si O Si Si O O O O O O O Si O Si Si O O O Si O O Si O Si O Si O O O O Si O O Si O Si O O O O Si O O Si O O Si Si O O Si Si O Si Si O O O O Hf O O O O O O O O O Hf Hf O Hf Hf O O Hf O Hf O O O Hf O Hf Hf O O O O O O Hf Hf O O O Hf Hf O O Hf O Hf O O Hf O O O Hf O O O O Hf Hf O Hf O O O Hf O O O O Hf Hf O O Mo O O O Mo Mo Mo O O O O Mo O O O Mo O O O O O O O O O Mo O O O O O Mo O O Mo O Mo Mo O O O O O O Mo O", "tags": "100010011000011001001011001001101010111110011001111100111000010011110011221211122212221211122112112121212221221112121211222212211112221121112121111111111111111111111111111111111111111111111111", "positions_angstrom": [[6.501, 9.015, 9.948], [10.329, 9.98, 5.504], [3.38, 1.358, 6.207], [6.757, 5.049, 8.401], [0.914, 9.298, 9.848], [6.169, 8.656, 5.704], [4.841, 9.188, 7.886], [3.557, 8.245, 11.465], [5.572, 5.616, 13.47], [3.032, 5.545, 5.278], [8.821, 7.913, 5.58], [7.364, 7.682, 6.247], [7.902, 3.769, 6.432], [8.74, 7.495, 10.202], [3.077, 1.768, 10.391], [0.332, 0.782, 6.322], [10.494, 8.426, 7.612], [4.184, 2.02, 9.221], [10.331, 9.633, 8.701], [9.469, 2.91, 8.428], [9.119, 3.982, 10.887], [4.723, 3.605, 9.028], [5.651, 5.595, 10.757], [5.297, 0.838, 9.49], [10.488, 4.592, 6.724], [1.016, 7.548, 5.313], [10.19, 3.583, 9.728], [3.54, 8.05, 5.941], [9.413, 3.357, 6.867], [5.943, 6.46, 12.138], [1.166, 5.033, 16.694], [0.295, 0.471, 7.926], [0.69, 2.59, 10.446], [10.304, 8.426, 5.982], [4.882, 7.692, 12.17], [1.853, 0.997, 5.886], [1.084, 9.434, 11.455], [7.486, 6.819, 12.277], [2.911, 3.557, 13.256], [6.052, 0.117, 12.764], [1.721, 1.741, 11.296], [9.912, 2.078, 6.0], [6.963, 6.157, 5.943], [6.756, 3.223, 10.414], [0.678, 4.784, 9.19], [3.625, 4.202, 6.045], [1.872, 6.428, 7.444], [2.482, 7.007, 11.19], [7.86, 8.481, 9.266], [3.928, 9.085, 10.165], [5.973, 4.421, 9.676], [0.784, 0.476, 11.723], [3.558, 1.579, 7.814], [3.666, 2.724, 5.355], [2.176, 2.231, 12.76], [5.162, 9.72, 9.365], [2.527, 9.247, 12.214], [4.324, 0.111, 5.74], [2.386, 6.914, 5.96], [5.187, 4.408, 6.412], [7.48, 7.823, 7.846], [8.929, 7.523, 11.843], [4.714, 9.126, 6.284], [2.556, 3.998, 7.268], [0.166, 8.212, 12.012], [7.894, 3.123, 11.544], [5.848, 4.055, 13.706], [4.503, 3.365, 13.062], [6.7, 4.818, 6.789], [1.29, 4.928, 7.68], [9.891, 6.135, 12.309], [8.791, 9.809, 9.114], [6.69, 5.76, 27.744], [1.44, 8.514, 25.984], [1.484, 1.939, 24.014], [1.432, 5.786, 25.792], [3.505, 2.476, 16.99], [1.624, 0.701, 22.398], [10.082, 8.816, 21.804], [4.944, 8.516, 25.972], [4.942, 0.541, 25.787], [6.69, 0.51, 27.74], [2.572, 3.825, 14.816], [3.188, 5.761, 27.738], [10.193, 9.634, 26.281], [8.438, 1.797, 27.376], [3.404, 6.355, 16.434], [8.439, 7.046, 27.374], [1.789, 2.1, 20.937], [5.922, 3.662, 15.291], [3.579, 1.84, 23.934], [4.94, 1.798, 27.37], [4.939, 3.264, 25.981], [4.87, 0.171, 23.625], [2.681, 5.826, 21.631], [10.19, 8.198, 27.808], [1.356, 3.088, 19.002], [8.516, 5.352, 23.48], [6.688, 8.201, 27.796], [4.741, 3.394, 23.317], [4.94, 7.051, 27.365], [10.117, 5.758, 21.958], [6.688, 2.951, 27.805], [6.104, 1.889, 23.548], [1.436, 3.262, 25.981], [10.187, 5.757, 27.744], [8.446, 8.511, 25.983], [8.129, 2.226, 24.009], [10.185, 4.38, 26.274], [10.186, 2.949, 27.801], [6.941, 4.202, 24.208], [8.516, 3.464, 22.422], [9.251, 7.202, 21.03], [3.186, 4.382, 26.274], [8.601, 10.167, 18.312], [3.193, 8.2, 27.795], [8.472, 9.354, 23.132], [10.193, 0.508, 27.753], [8.631, 2.137, 20.891], [3.143, 4.441, 24.122], [3.187, 2.95, 27.801], [3.193, 9.633, 26.27], [8.445, 0.535, 25.796], [4.941, 5.786, 25.788], [5.376, 0.913, 15.65], [1.438, 1.797, 27.373], [3.194, 0.509, 27.738], [1.237, 8.062, 16.981], [7.245, 0.84, 20.066], [6.672, 9.687, 24.082], [5.16, 1.449, 20.22], [6.69, 4.382, 26.275], [8.436, 3.257, 25.981], [1.437, 7.048, 27.372], [10.209, 4.711, 24.238], [4.93, 7.591, 21.283], [8.437, 5.785, 25.792], [1.447, 5.37, 23.341], [6.491, 4.987, 18.115], [3.144, 9.632, 24.079], [1.435, 0.539, 25.792], [10.421, 1.556, 20.528], [6.696, 9.633, 26.27], [1.365, 9.133, 23.044], [3.269, 10.252, 16.958], [0.818, 10.528, 17.995], [0.904, 3.441, 15.669], [3.094, 7.386, 18.875], [10.4, 3.538, 14.334], [10.166, 9.585, 24.173], [7.736, 0.17, 12.875], [7.515, 6.258, 17.498], [2.374, 0.968, 17.636], [7.584, 8.864, 20.908], [10.01, 3.283, 17.051], [8.204, 7.263, 22.905], [1.327, 1.715, 16.099], [10.026, 9.114, 17.787], [2.365, 8.549, 21.275], [7.106, 7.964, 18.317], [2.12, 4.718, 12.392], [5.253, 2.356, 16.483], [1.459, 7.273, 23.484], [9.344, 3.823, 19.704], [6.545, 3.183, 20.352], [3.129, 1.163, 19.346], [5.639, 4.974, 22.15], [4.952, 0.195, 21.658], [8.483, 9.052, 12.396], [4.047, 2.732, 21.39], [9.314, 8.496, 16.393], [1.216, 6.344, 12.419], [8.407, 0.811, 22.504], [8.35, 1.588, 11.778], [4.583, 5.422, 19.736], [7.543, 6.058, 20.392], [5.409, 9.956, 19.12], [10.556, 4.266, 18.519], [1.41, 3.325, 22.425], [7.217, 3.631, 12.939], [3.374, 7.191, 20.736], [9.186, 5.725, 17.795], [7.084, 9.546, 19.342], [2.123, 6.635, 17.485], [1.567, 6.848, 13.961], [9.939, 7.967, 19.125], [5.943, 2.06, 18.052], [8.114, 0.524, 14.482], [1.057, 5.748, 19.012], [7.275, 6.324, 15.836], [6.093, 4.958, 20.449], [10.086, 2.023, 24.306]]}, "run_times": ["melt and quench of 2 cells with the learned potential PET-MAD, 64 runs (192 atoms): 2,609 to 7,186 s each on 4 vCPUs (AMD EPYC, Intel Xeon).", "r²SCAN relaxation, 127 runs (192 atoms): 134 to 1,825 s each on 16 vCPUs (AMD EPYC, Intel Xeon).", "HSE06 single point, 4 runs (192 atoms): 673 to 874 s each on 16 vCPUs (AMD EPYC)."]}